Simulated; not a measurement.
{"formula": "RbLiAl2Cl8", "space_group": "R-3", "property": "electric field gradients and quadrupole couplings", "method": {"name": "r²SCAN+rVV10", "program": "dft", "known_error": "In our tests on 74 crystals, 83 quadrupole couplings of various elements lay typically 10% from the measured ones, and within 25% four times in five, though small ones can be far off."}, "notes": ["The gradients are for atoms at rest. Vzz is the tensor's principal value of largest size. A coupling is the size of eQVzz/h, for the isotope's tabulated quadrupole moment Q (Stone, IAEA, INDC(NDS)-0833, 2021). A site's number counts its element's sites in the structure's order.", "The remaining notes are on the crystal's structure and ground state.", "The gap of a halide in r²SCAN+rVV10 is typically 25 to 35% too narrow, by our tests."], "structure": {"cell": {"a": 6.226, "c": 26.7}, "sites": [["Rb", "3a", 0, 0, 0], ["Li", "3b", 0, 0, 0.5], ["Al", "6c", 0, 0, 0.2474], ["Cl", "6c", 0, 0, 0.3278], ["Cl", "18f", -0.0023, 0.3282, 0.2235]], "relaxed_in": "r²SCAN+rVV10", "starting_structure": "a calculated one from the Alexandria database"}, "values": {"sites": {"Rb": {"Vzz_1e21_V_per_m2": 0.29, "asymmetry": 0.0, "isotope": "87Rb", "quadrupole_coupling_size_MHz": 0.928, "highest_NQR_line_MHz": 0.464}, "Li": {"Vzz_1e21_V_per_m2": -0.009, "asymmetry": 0.0, "isotope": "7Li", "quadrupole_coupling_size_MHz": 0.0083, "highest_NQR_line_MHz": 0.0041}, "Al": {"Vzz_1e21_V_per_m2": 0.084, "asymmetry": 0.0, "isotope": "27Al", "quadrupole_coupling_size_MHz": 0.298, "highest_NQR_line_MHz": 0.089}, "Cl1": {"Vzz_1e21_V_per_m2": 10.8, "asymmetry": 0.0, "Vzz_axis": "along c (towards a neighbouring Al)", "isotope": "35Cl", "quadrupole_coupling_size_MHz": 21.4, "highest_NQR_line_MHz": 10.7}, "Cl2": {"Vzz_1e21_V_per_m2": 11.8, "asymmetry": 0.36, "Vzz_axis": "towards a neighbouring Al", "isotope": "35Cl", "quadrupole_coupling_size_MHz": 23.3, "highest_NQR_line_MHz": 11.9}}}, "ground_state": {"method": "r²SCAN+rVV10", "program": "dft", "energy_above_hull_meV_per_atom": 0, "magnetic_order": "none"}, "notes_on_the_results": {"notes": ["By Löwdin's projections, Cl1's p orbital along the axis of Vzz holds 1.70 electrons, and the two across it 1.91 each on average; Cl2's p orbital along the axis of Vzz holds 1.70 electrons, and the two across it 1.91 each on average. These counts move charge from anions to cations, so they compare only between sites with like neighbours, and to about 0.03 electron. In our tests such counts followed large changes of a gradient, but not always those of about 10%."]}, "run_times": {"this_property": ["r²SCAN+rVV10 single point with electric field gradients (12 atoms, 196 k-points): 9 s on 16 vCPUs (Intel Xeon).", "r²SCAN+rVV10 single point (12 atoms, 196 k-points): 11 s on 16 vCPUs (Intel Xeon).", "Together these used 5.3 vCPU-minutes."]}}